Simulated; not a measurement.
{"step": "Si2H6* → 2 SiH3*", "covered_by": "Cl*, 6 in the cell, or 6.0 a nm²", "face": "Rh(111)", "about": "Part of a network of reactions for the thermal atomic layer deposition of Rh on itself. The slab was cut from the crystal at rev-vdW-DF2's lattice (a = 3.811 Å), and is 6.6 Å thick, with its lowest 50% of atoms held. In rev-vdW-DF2's tests of this slab with Cl, CO and an adatom, a finer k-mesh than the energies' moved an energy of adsorption by up to 0.01 eV (0.6%), a wider cell (where the site was the same) by 0.04 eV (2.1%), and more held layers by 0.06 eV (3.0%), where the percentages are of those energies' mean size. The clean slab has no moment in rev-vdW-DF2, but r²SCAN+rVV10 has a magnetic state that is 3 meV an atom lower, which isn't used.", "method": "Plane-wave PAW DFT in our DFT code. rev-vdW-DF2 made the structures and vibrations, from starts that learned potentials proposed, and r²SCAN+rVV10, optB88-vdW and RPBE are single points on those structures. optB88-vdW is close kin to rev-vdW-DF2, so their agreement shows little. RPBE has no dispersion, so it binds large fragments too weakly, to the slab and to each other. A star marks what is adsorbed. Energies are electronic, with no zero-point energy unless they say so. PET-MAD ran with D3 dispersion. The slab is Rh64, with its lowest 32 atoms held, in a cell of 1.01 nm² by 25 Å, with a dipole correction. Its k-mesh is 2×2 shifted for structures and 3×3 shifted for energies, which are extrapolated from a Gaussian smearing of 0.2 eV. Each energy had a search for lower electronic states. rev-vdW-DF2's also tested for a magnet, and the other methods have spin only where it found one. In a bond or a structure the slab's atoms are marked (s) and the layer's (l), and z is from the slab's highest atom under the layer alone. Atoms count as bonded within 1.22 times the sum of their covalent radii plus 0.1 Å, and hollows of different stacking aren't told apart. Wavenumbers are with the slab held still, so by the reduced mass the stretch of a bond to one of its atoms is too low, by up to about half where that atom is much the lighter. The layer is held still too, so the stretch of a heavy atom's bond to one of its light atoms can be several times too low. The layer's copies are spectators, and whatever the equation names is added to them. Every structure has that same count, which stay whole on the slab but are arranged anew, and its energy is taken against the layer alone, as its own search arranged it, which needn't be the lowest way. What is added can squeeze the spectators into the rest of a small cell, which can cost more than on a wide face at this coverage. Only a metal atom that is added, bare or in a complex, may bond to spectators, and not if one of its ligands is their like. Any other bond to one counts as another species, and so as another step. Whether such a layer would form, or last at a process's temperature, isn't tested here. Each reactant and product is at its lowest found, in a cell of its own with the whole layer. But Si2H6* was sought by landing the free molecule, so a lower form may lie behind a barrier. A path may pass through such a form, and the values still count from the given one.", "the_layer_alone_in_rev-vdW-DF2": {"copies_by_their_bonds": {"Cl to 3 Rh": 4, "Cl to 2 Rh": 2}}, "search": "The learned potential PET-MAD began 36 scans and 80 guesses with the bonds half made, and refined the lowest. DFT tried 2 of its lowest paths, and a lower one may exist. Moves between sites, of the spectators too, are taken to be faster than the step.", "known_errors": ["Against 15 barriers of small molecules on Ru, Rh, Ir and NiAl, derived from measurements (three are those of functionals that match molecular beams, one of them RPBE), the mean absolute error was 0.41 eV (46% of the mean size) in rev-vdW-DF2, 0.50 (55%) in r²SCAN+rVV10, 0.35 (39%) in optB88-vdW and 0.16 (18%) in RPBE. On average rev-vdW-DF2 put the 7 from the gas 0.56 eV (77%) too low, the 5 splittings on the surface 0.29 eV (31%) too low and the 3 recombinations 0.28 eV (22%) too high. In rev-vdW-DF2, 29 differences between them of over 0.2 eV (0.87 on average) were 58% off, and 86% had the right sign. So rev-vdW-DF2 missed our pass mark (0.2 eV and 25%, with differences under 50% off and 85% right in sign). RPBE met it. Trends between faces are barely tested. No measured case had a halogen, a precursor or a large ligand, or was on Mo or a silicide.", "That check is of clean faces. Among spectators only two values were checked, water's binding among O on Ru and CO's barrier to burning among O on Rh (with 0.44 of a layer, against the measured 0.5), and the mean absolute error was 0.18 eV (20% of the mean size) in rev-vdW-DF2, 0.33 (37%) in r²SCAN+rVV10, 0.18 (21%) in optB88-vdW and 0.27 (30%) in RPBE. These are too few for a pass.", "A lower arrangement may exist. A fragment that is no step's reactant has seldom had such a start.", "Of 161 random states and tops on covered faces, a search twice as long from another seed found one lower by over 0.1 eV for 29 (18%), by 1.12 eV at most, and only a higher one for 25. It found one for 1 of the 2 that had none.", "In 14 random cases with no spin in the narrower cells, VASP's r²SCAN+rVV10 gave the saddles' heights over their two ends within 0.008 eV of this program's on average (1.0% of their mean size), and 0.04 eV at worst."], "outcome": "On the lowest proposed path DFT couldn't converge this step's saddle, so the barrier is only an estimate, which may be too high or too low. The top is no stationary point: DFT relaxed it with its reacting coordinates held where PET-MAD's path was highest, and with springs on any other bond within the adsorbate that was about to part. ", "reaction_energy_eV": {"covered": {"rev-vdW-DF2": -3.26, "r²SCAN+rVV10": -3.88, "optB88-vdW": -2.84, "RPBE": -2.25, "range": "1.63 eV, 53% of their mean size (1.04 eV without RPBE)", "signs": "agree"}}, "in_rev-vdW-DF2": {"apart": {"Si2H6*": "it lies clear of the slab", "SiH3*": "Si to 3 Rh; H to 1 Rh (×2)"}, "at_the_top": {"bonds_to_the_slab_Å": "none, and the nearest contact is 3.57 Å", "own_bonds_Å": {"Si1–H2": 1.49, "Si1–H3": 1.5, "Si1–H4": 1.49, "Si1–Si5": 2.35, "Si5–H6": 1.49, "Si5–H7": 1.5, "Si5–H8": 1.49}, "bader_charge_e": 0.01, "bader_charges_e": {"Si1": 1.94, "H2": -0.64, "H3": -0.65, "H4": -0.64, "Si5": 1.94, "H6": -0.65, "H7": -0.64, "H8": -0.64}, "work_function_eV": {"the_layer_alone": 5.45, "with_it": 5.46}, "wavenumbers_cm-1": "40 44 51 62 75 125 182 369 375 415 609 612 811 886 909 909 923 926 2139 2145 2149 2150 2158 2160", "to_the_nearest_spectators_Å": ["H4–Cl(l) 3.13", "Si1–Cl(l) 3.64", "H7–Cl(l) 3.72"], "structure_Å": "Si1 0.00 0.00 4.62; H2 1.37 -0.54 4.84; H3 -0.28 1.02 5.68; H4 -0.04 0.67 3.29; Si5 -1.60 -1.72 4.76; H6 -1.45 -2.43 6.06; H7 -1.43 -2.71 3.65; H8 -2.98 -1.15 4.69; Cl(l) -0.33 3.43 1.83; Cl(l) 1.10 -2.13 1.89; Cl(l) -0.23 -5.72 1.83"}}, "notes": ["Past the top further bonds part, to give SiH3* + SiH2* + H*, so the path doesn't end at the equation's products.", "In RPBE the reactant lies above the free molecule at this structure, so barriers and rates from that state mean little there."], "doubts": ["Some of these results are doubtful; see the notes after them."], "notes_on_the_results": {"doubts": ["On PET-MAD 37 of 56 starts of Si2H6* broke up, so it may split where it reaches the slab, as most of those starts put it in a ready hole in the layer. Its state is only the lowest that stayed whole.", "In rev-vdW-DF2 1 of 4 starts of SiH3* didn't stay as they were. The lowest of those became SiH2* + H*, 0.01 eV below the given state, which may be short-lived."]}, "run_times": ["a search for a fragment's layers with the learned potential PET-MAD (80 atoms): 1,320 s on 16 vCPUs (AMD EPYC).", "anneals by molecular dynamics, and relaxations with a learned potential, and not DFT (70 atoms): 82 s on one shared H100.", "relaxations with a learned potential, and not DFT (70 atoms): 1 s on one shared H100.", "rev-vdW-DF2 relaxation of a slab in our DFT code, 4 runs (70 atoms): 43 to 54 s each on 16 vCPUs (AMD EPYC).", "rev-vdW-DF2 single point on a slab in our DFT code, with a search for lower electronic states, 4 runs (70 to 78 atoms): 23 to 1,009 s each on 16 vCPUs (AMD EPYC, Intel Xeon).", "a search for a fragment's poses with the learned potential PET-MAD (72 atoms): 198 s on 16 vCPUs (AMD EPYC).", "a search for a fragment's poses among spectators with the learned potential PET-MAD (78 atoms): 738 s on 16 vCPUs (Intel Xeon).", "a search for a step's saddles with the learned potential PET-MAD (78 atoms): 2,936 s on 16 vCPUs (Intel Xeon).", "rev-vdW-DF2 search for a saddle and its ends in our DFT code, with the learned potential PET-MAD choosing the steps (78 atoms): 10,347 s on 16 vCPUs (Intel Xeon).", "r²SCAN+rVV10 single point on a slab in our DFT code, with a search for lower electronic states, 2 runs (70 to 78 atoms): 138 to 142 s each on 16 vCPUs (AMD EPYC).", "optB88-vdW single point on a slab in our DFT code, with a search for lower electronic states, 2 runs (70 to 78 atoms): 42 to 73 s each on 16 vCPUs (AMD EPYC).", "RPBE single point on a slab in our DFT code, with a search for lower electronic states, 2 runs (70 to 78 atoms): 34 to 126 s each on 16 vCPUs (AMD EPYC, Intel Xeon).", "rev-vdW-DF2 force constants of an adsorbate by finite differences in our DFT code, 2 runs (78 atoms): 434 to 863 s each on 16 vCPUs (Intel Xeon)."]}